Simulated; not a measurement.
{"formula": "Rb3Ag2VBr9", "space_group": "P-3m1", "property": "relaxed structure and formation energy", "method": {"name": "r²SCAN+U+rVV10 (U = 1 eV on V)", "program": "dft", "known_error": "On oxides and halides with a U in our tests, it missed measured formation enthalpies by 0.03 eV per atom and volumes by 2% on average. Its competing phases and elements may have used any of our builds. Put on one zero, their energies agreed within 0.13 meV per atom in nine of ten, but about one magnetic run in fifty ended in another state."}, "notes": ["A learned potential took the relaxation's first steps, and DFT finished it. No distortion of lower symmetry was looked for, except any that an order of spins or orbitals brings, so the crystal may be unstable against one.", "The hull is built from a list of measured and predicted phases of these elements, in the same method. Most of those were relaxed by a learned potential and then loosely by DFT, which in a few left the potential's cell as it was.", "The energies of the metals with a U, and of O₂, F₂ and Cl₂, each have a shift that is fitted to measured formation enthalpies.", "The states at the Fermi level are averaged over about 0.1 eV.", "A label such as Rb1 counts that element's sites, in the structure's order.", "The formation energy is relative to bcc Rb, fcc Ag, V's fitted energy and solid Br₂.", "Our list of phases has no other structure of this formula, so none was compared.", "r²SCAN+U+rVV10 can choose the wrong magnetic order, or give one to a crystal that really has none."], "caution": "Some of these results are doubtful; see the notes after them.", "structure": {"cell": {"a": 7.526, "c": 9.295}, "sites": [["Rb", "1a", 0, 0, 0], ["Rb", "2d", "1/3", "2/3", 0.3259], ["Ag", "2d", "1/3", "2/3", 0.8343], ["V", "1b", 0, 0, 0.5], ["Br", "3e", 0.5, 0, 0], ["Br", "6i", 0.1604, 0.8396, 0.6567]], "relaxed_in": "r²SCAN+U+rVV10 (U = 1 eV on V)", "before_relaxation": {"source": "a calculated one from the Alexandria database", "space_group": "P-3m1", "cell": {"a": 7.717, "c": 9.491}, "sites": [["Rb", "1a", 0, 0, 0], ["Rb", "2d", "1/3", "2/3", 0.3062], ["Ag", "2d", "1/3", "2/3", 0.8355], ["V", "1b", 0, 0, 0.5], ["Br", "3e", 0.5, 0, 0], ["Br", "6i", 0.1557, 0.8443, 0.653]]}}, "values": {"formation_energy_eV_per_atom": -1.211, "energy_above_hull_meV_per_atom": 28, "band_gap_eV": 0.0, "states_at_fermi_level_per_eV_per_atom": 0.16, "unenhanced_sommerfeld_coefficient_mJ_per_K2_per_mol_of_atoms": 0.37, "density_g_per_cm3": 4.52, "volume_Å3_per_atom": 30.4, "magnetic_order": "ferromagnetic", "kind_of_order_is_decided_in_this_method": true, "net_moment_μB_per_formula_unit": 3.0, "dimensions_of_bonding": 3, "is_polar": false, "nearest_neighbours_Å": {"V–Br": 2.55, "Ag–Br": 2.66, "Rb–Br": 3.73}, "neighbours": {"Rb1": "12 Br (6 at 3.76 and 6 at 3.82 Å) [RbBr₁₂ cuboctahedron]", "Rb2": "12 Br (3 at 3.73, 6 at 3.77 and 3 at 3.81 Å) [RbBr₁₂ cuboctahedron]", "Ag": "6 Br (3 at 2.66 and 3 at 2.79 Å) [AgBr₆ octahedron]", "V": "6 Br at 2.55 Å [VBr₆ octahedron]", "Br1": "2 Ag at 2.66 Å (180° apart) and 4 Rb (2 at 3.73 and 2 at 3.76 Å)", "Br2": "1 V at 2.55 Å, 1 Ag at 2.79 Å (V–Br–Ag 179°) and 4 Rb (2 at 3.77, 1 at 3.81 and 1 at 3.82 Å)"}, "lowest_mixture_of_other_formulas": [{"formula": "Rb3V2Br9", "space_group": "P6_3/mmc", "share_of_atoms": 0.467, "formation_energy_eV_per_atom": -1.499, "structure_is_from": "the Materials Project"}, {"formula": "RbAgBr3", "space_group": "P4mm", "share_of_atoms": 0.333, "formation_energy_eV_per_atom": -1.043, "structure_is_from": "the Materials Project"}, {"formula": "AgBr", "space_group": "Fm-3m", "share_of_atoms": 0.1, "formation_energy_eV_per_atom": -0.436, "structure_is_from": "the Materials Project"}, {"formula": "Rb2AgBr3", "space_group": "Pnma", "share_of_atoms": 0.1, "formation_energy_eV_per_atom": -1.481, "structure_is_from": "the Materials Project"}], "energy_above_that_mixture_meV_per_atom": 28}, "notes_on_the_results": {"notes": ["Through its 6 Br, Ag shares corners with 3 Ag (Ag–Br–Ag 180°) and 3 V. Through its 6 Br, V shares corners with 6 Ag. That count leaves out Rb.", "Occupations of the d shells' natural orbitals, out of 1 for each spin, with U = 1 eV on V: V, majority 0.99 × 2, 0.33 × 2, 0.14 and minority 0.23 × 2, 0.09, 0.06 × 2.", "The electrons with a U may settle in several states, and this is the lowest that a search found in this cell.", "Its Fermi level lies about 0.3 eV below a gap of about 0.6 eV, with 1 hole between them for every 15 atoms.", "The crystal comes out as a metal with its U, which suits insulators: a U favours moments, and an order of charges or orbitals that would open a gap can be missed."]}, "run_times": {"relaxation_and_ground_state": ["The learned potential PET-OMat, first guess at the structure, which DFT may not use (15 atoms): 9 s on 4 vCPUs (AMD EPYC).", "r²SCAN+U+rVV10 single point, 10 runs (15 atoms, spin-polarised): from 14 s (18 k-points, light settings) to 82 s (36 k-points, light settings) on 4 vCPUs (Intel Xeon), summing to 5.2 min.", "r²SCAN+U+rVV10 single point, 18 runs (spin-polarised): from 7 s (15 atoms, 36 k-points, light settings) to 2.3 min (30 atoms, 144 k-points) on 16 vCPUs, summing to 12 min.", "r²SCAN+U+rVV10 search for the lowest filling of the orbitals, 2 runs (15 atoms, 9 k-points, spin-polarised, light settings): 36 s to 2.0 min each on 4 vCPUs (Intel Xeon).", "r²SCAN+U+rVV10 relaxation (15 atoms, 100 k-points, spin-polarised, 6 steps): 63 s on 16 vCPUs (AMD EPYC).", "r²SCAN+U+rVV10 single point (15 atoms, 4×4×4 k-mesh, light settings): 36 s on 4 vCPUs (Intel Xeon).", "r²SCAN+U+rVV10 single point with band energies, 2 runs (15 atoms, 288 k-points, spin-polarised): 24 s (bands at 20 k-points) and 53 s (bands at 84 k-points) on 16 vCPUs.", "Together these used 4.3 vCPU-hours."]}}